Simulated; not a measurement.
{"formula": "BaAg2MgF6", "space_group": "P2_1/c", "property": "spin–orbit splittings at the band edges", "method": {"name": "r²SCAN with spin–orbit coupling", "program": "dft", "known_error": "In our tests on 11 semiconductors with no atom heavier than tellurium, r²SCAN's split-off energies were typically 5% under the measured ones (in Carrier and Wei, arXiv:cond-mat/0403409), while its gaps are usually too narrow, and its spin splittings have had only one test against measurement (Sakano et al., arXiv:1205.3005)."}, "notes": ["The bands, and so the gap, were made self-consistent with spin–orbit coupling, with no atom moved.", "The crystal has an inversion, which with time reversal keeps every level twofold, so no band's spins are split.", "Coordinates of k are in the reciprocal axes of the conventional cell.", "The remaining notes are on the crystal's structure and ground state.", "r²SCAN puts Cu's and Ag's filled d levels too high, so such a compound's gap is typically 1 to 2 eV too narrow, and can close."], "values": {"r²SCAN_gap_without_the_coupling_eV": 2.72, "r²SCAN_gap_with_the_coupling_eV": 2.65, "valence_top_at": "near k = (0.39, 0.03, −0.22)", "conduction_bottom_at": "Γ", "valence_spin_splitting_meV": 0, "valence_spin_splitting_coefficient_α_eV_Å": 0, "conduction_spin_splitting_meV": 0, "conduction_spin_splitting_coefficient_α_eV_Å": 0}, "structure": {"cell": {"a": 5.823, "b": 6.224, "c": 10.258, "beta": 125.16}, "sites": [["Ag", "4e", 0.2503, 0.045, 0.7374], ["Ba", "2a", 0, 0, 0], ["Mg", "2d", 0.5, 0, 0.5], ["F", "4e", 0.1666, 0.1056, 0.2892], ["F", "4e", 0.2499, 0.6509, 0.0376], ["F", "4e", 0.4542, 0.2371, 0.1005]], "relaxed_in": "r²SCAN", "starting_structure": "a calculated one from the Alexandria database"}, "ground_state": {"method": "r²SCAN", "program": "dft", "energy_above_hull_meV_per_atom": 77, "magnetic_order": "none"}, "notes_on_the_results": {"notes": ["Without the coupling, neither edge is a threefold level that lies clear of the other bands, so no split-off energy is given."]}, "run_times": {"this_property": ["r²SCAN+SOC single point with band energies (20 atoms, 36 k-points, with a search for the band edges over many further k-points): 30 s on 16 vCPUs (AMD EPYC)."]}}